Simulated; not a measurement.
{"formula": "Sr5SeS4", "space_group": "C2/m", "property": "point defect", "of": {"defect": "F on Se's site"}, "method": {"name": "DD-RSH-CAM supercell at one k-point, with the atoms held where r²SCAN+rVV10 left them after a search in PBEsol, and corrected for its size", "program": "VASP 6.6.1, with our DFT code for the band gap and the permittivities, and pydefect 0.10.1 for the correction", "known_error": "Seventeen donors' levels were 0.19 eV from measured ones on average, but the six deeper than 0.1 eV were 0.4 off and the worst 1.7."}, "notes": ["Charges from +1 to −1 were calculated, in a supercell of 50 atoms whose images lie 10.5 Å apart. There, at one mean-value k-point, away from Γ, VASP relaxed eleven defect structures with PBEsol, and then, with r²SCAN+rVV10, the best at each charge that the defect held. A relaxation stops, often at its first step in the second functional, once it is predicted to gain under 4 meV more in the first or 8 meV in the second, and that gain is counted. One that runs out of steps may have up to 50 meV left. The size correction (after Kumagai and Oba) uses a static permittivity of 10.3.", "Only the nearest neighbours are listed, so longer bonds may be left out.", "A shallow level's depth isn't the hybrid's own, since the model takes its mass and permittivity from the study in r²SCAN.", "The remaining notes are on the crystal's structure and ground state.", "The gap in r²SCAN+rVV10 is typically 20 to 30% too narrow, by our tests."], "caution": "Some of these results are doubtful; see the notes after them.", "structure": {"cell": {"a": 14.216, "b": 4.285, "c": 10.502, "beta": 119.5}, "sites": [["Sr", "2a", 0, 0, 0], ["Sr", "4i", 0.2019, 0, 0.8045], ["Sr", "4i", 0.3969, 0, 0.6034], ["Se", "2c", 0, 0, 0.5], ["S", "4i", 0.2007, 0, 0.2981], ["S", "4i", 0.4008, 0, 0.0996]], "relaxed_in": "r²SCAN+rVV10", "starting_structure": "a calculated one from the Alexandria database"}, "values": {"host_band_gap_eV": 4.07, "stable_charges": [1, 0], "further_charges_may_be_stable": true, "transition_levels": [{"charges": "+1/0", "above_valence_band_eV": 4.02, "below_conduction_band_eV": 0.05, "kind": "shallow donor"}]}, "ground_state": {"method": "r²SCAN+rVV10", "program": "our DFT code", "energy_above_hull_meV_per_atom": 5, "magnetic_order": "none"}, "notes_on_the_results": {"notes": ["VASP then ran DD-RSH-CAM on two of the defect's structures and on the perfect cell, with the atoms held. Those are the states that were stable in r²SCAN or might become so, and the hybrid hasn't tested any other charge. The valence-band top is the perfect cell's highest level, moved by r²SCAN's step from its k-point to the true top, and the gap of 4.1 eV is DD-RSH-CAM's by our DFT code. DD-RSH-CAM's share of exact exchange falls from 100% at short range to 23% at long range, which is the inverse of the crystal's electronic permittivity, and is half way between at 0.4 Å.", "As the Fermi level rises through the gap, the defect's charge goes from +1 to 0. (+1/0) is shallow: no deeper state of its electron was found, and a hydrogen-like model with a calculated band mass of 0.41 free-electron masses binds it by roughly 0.052 eV. No negative state was found to be stable in the gap.", "Counting from the valence-band top, the study from r²SCAN+rVV10's energies, in HSE06's gap of 3.3 eV, has (+1/0) shallow, about 0.052 eV from the conduction-band bottom by a hydrogen-like model.", "At a charge of +1, it has 3 Sr at 2.58 to 2.61 Å, where Se had 6 Sr at 3.08 Å (of which 3 Sr are now 3.60 to 3.70 Å away), and lies 0.7 Å off the site.", "In DD-RSH-CAM some of the charge is in a band at a charge of 0, so that state is left out.", "At a charge of −1 the extra electrons spread widely from each of the search's usual starting structures that settled in PBEsol, whose conduction band lies too low. So four distorted starting structures were relaxed again at a k-point where that band lies 0.68 eV higher. None gave a settled structure with those electrons localised in the gap. A DX centre isn't ruled out.", "These further numbers aren't settled. A state at a charge of 0 isn't counted, since some of the charge is in a band. If it is counted, then by DD-RSH-CAM's own states, at +1 and 0, (+1/0) lies 0.22 eV below the conduction-band bottom. The energy of so spread an electron depends on the cell. At its one k-point, the perfect crystal's lowest empty level lies 0.31 eV above the conduction-band bottom, and the electron gains up to 0.36 eV by exchange with itself."]}, "run_times": {"this_property": ["Our DFT code, r²SCAN DFPT permittivity and Born charges with their ground state (10 atoms, 36 k-points, further k-points of its own for the field's response): 18 s on 16 vCPUs (AMD EPYC).", "Our DFT code, RPA@r²SCAN dielectric matrix at one q-point with its ground state (10 atoms, 3 k-points, 1,161 empty bands, 150 eV screening cutoff): 21 s on 16 vCPUs (Intel Xeon).", "Our DFT code, DD-RSH-CAM single point (10 atoms, 36 k-points): 36 s on 16 vCPUs (AMD EPYC).", "Our DFT code, DD-RSH-CAM's screened stand-in single point with band energies (10 atoms, 36 k-points, bands at 1 k-point): 63 s on 16 vCPUs (AMD EPYC).", "Our DFT code, r²SCAN single point, 2 runs (10 atoms): 6 s (36 k-points) and 16 s (144 k-points) on 4 vCPUs (AMD EPYC).", "Our DFT code, r²SCAN single point with band energies (10 atoms, 36 k-points, bands at 86 k-points): 8 s on 16 vCPUs (AMD EPYC).", "Our DFT code, r²SCAN single point with band energies (10 atoms, 36 k-points, bands at 33 k-points): 13 s on 4 vCPUs (AMD EPYC).", "Our DFT code, HSE06 single point with band energies (10 atoms, 36 k-points, bands at 1 k-point): 43 s on 16 vCPUs (Intel Xeon).", "Our DFT code, r²SCAN single point with band energies (10 atoms, 81 k-points, bands at 4 k-points): 12 s on 4 vCPUs (Intel Xeon).", "Our DFT code, r²SCAN DFPT Γ-point phonons, permittivity and Born charges with their ground state (10 atoms, 36 k-points, further k-points of its own for the field's response): 22 s on 16 vCPUs (Intel Xeon).", "pydefect, finite-size charge corrections, 10 runs: 2 to 3 s each on 4 vCPUs (AMD EPYC), summing to 24 s.", "Its runs, timed or not, include those on the perfect crystal, and the semilocal search for the defect's structures."]}}